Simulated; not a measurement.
{"formula": "CsNbN2", "space_group": "Fd-3m", "property": "electric field gradients and quadrupole couplings", "method": {"name": "r²SCAN", "program": "dft", "known_error": "In our tests on 74 crystals, 83 quadrupole couplings of various elements lay typically 10% from the measured ones, and within 25% four times in five, though small ones can be far off."}, "notes": ["The gradients are for atoms at rest. Vzz is the tensor's principal value of largest size. A coupling is the size of eQVzz/h, for the isotope's tabulated quadrupole moment Q (Stone, IAEA, INDC(NDS)-0833, 2021).", "The remaining notes are on the crystal's structure and ground state.", "A real form can lie above another if it is made at high pressure or temperature. DFT can also misrank two forms, as r²SCAN puts rutile above anatase, and hcp Co above bcc.", "The gap in r²SCAN is typically 20 to 30% too narrow, by our tests."], "values": {"sites": {"Cs": {"Vzz_1e21_V_per_m2": 0.0}, "Nb": {"Vzz_1e21_V_per_m2": 0.0}, "N": {"Vzz_1e21_V_per_m2": -2.24, "asymmetry": 0.0, "Vzz_axis": "along ⟨111⟩ (towards a neighbouring Nb)", "isotope": "14N", "quadrupole_coupling_size_MHz": 1.11, "highest_NQR_line_MHz": 0.83}}}, "structure": {"origin_choice": 2, "cell": {"a": 8.894}, "sites": [["Cs", "8a", 0.125, 0.125, 0.125], ["Nb", "8b", 0.375, 0.375, 0.375], ["N", "16d", 0.5, 0.5, 0.5]], "relaxed_in": "r²SCAN", "starting_structure": "a calculated one from the Materials Project"}, "ground_state": {"method": "r²SCAN", "program": "dft", "energy_above_hull_meV_per_atom": 9, "magnetic_order": "none"}, "notes_on_the_results": {"notes": ["Among the atoms of N, Vzz lies along 4 different directions.", "By Löwdin's projections, N's p orbital along the axis of Vzz holds 1.37 electrons, and the two across it 1.40 each on average. These counts move charge from anions to cations, so they compare only between sites with like neighbours, and to about 0.03 electron. In our tests an imbalance of under 0.2 electron followed the gradient poorly.", "The remaining notes are on the crystal's structure and ground state.", "The crystal lies 9 meV per atom above another structure of this formula, one from the Materials Project in space group Pbca."]}, "run_times": {"this_property": ["r²SCAN single point with electric field gradients (8 atoms, 6×6×6 k-mesh): 5 s on 4 vCPUs (AMD EPYC).", "r²SCAN single point (8 atoms, 6×6×6 k-mesh): 4 s on 4 vCPUs (AMD EPYC).", "Together these used 36 vCPU-seconds."]}}